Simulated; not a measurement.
{"formula": "MgCd2Te3", "space_group": "Cc", "property": "large polarons", "method": {"name": "r²SCAN+rVV10, by Fröhlich's model and Feynman's solution of it, from the band masses, the Born charges and the vibrations at Γ, with the response to a field in r²SCAN", "program": "dft", "known_error": "In our tests on six simple semiconductors and halides, the electrons' coupling lay within 20% of the value that follows from measurements in five (listed by Devreese, arXiv:cond-mat/0004497) and was half of it in CuCl (whose measured phonon we took from memory), and holes, edges of d or f bands and compounds of Pb, Bi or Po weren't tested."}, "notes": ["Spin–orbit coupling is left out. Where the edge is made of the p, d or f levels of Te, it can change a mass severalfold, and the other values change with the mass.", "Masses are in electron masses, at the polar phonons' energy from each band edge, and α is the Fröhlich coupling. The model leaves out short-range forces, which can trap a carrier whatever its α.", "The remaining notes are on the crystal's structure and ground state.", "The gap in r²SCAN+rVV10 is typically 20 to 30% too narrow, by our tests.", "With spin–orbit coupling a gap in r²SCAN+rVV10 is usually too narrow, so it needn't be nearer the real one than the gap without."], "structure": {"cell": {"a": 7.946, "b": 13.766, "c": 7.953, "beta": 109.47}, "sites": [["Mg", "4a", 0, 0.0829, 0], ["Cd", "4a", 0.0007, 0.2493, 0.5018], ["Cd", "4a", 0.0013, 0.4166, 0.0012], ["Te", "4a", 0.3715, 0.0836, 0.1244], ["Te", "4a", 0.3776, 0.2522, 0.6251], ["Te", "4a", 0.3784, 0.4189, 0.1291]], "relaxed_in": "r²SCAN+rVV10", "starting_structure": "a calculated one from the Alexandria database"}, "values": {"electron_frohlich_coupling": 0.424, "electron_polaron_binding_meV": 9.8, "electron_polaron_mass_m_e": 0.15, "hole_frohlich_coupling": 0.938, "hole_polaron_binding_meV": 22, "hole_polaron_mass_m_e": 0.78, "mean_longitudinal_polar_phonon_meV": 23}, "ground_state": {"method": "r²SCAN+rVV10", "program": "dft", "energy_above_hull_meV_per_atom": 2, "magnetic_order": "none"}, "notes_on_the_results": {"notes": ["ε∞ is 6.44 and ε₀ is 9.17, and 1/ε∞ − 1/ε₀, as a mean over directions, is 0.0462. The longitudinal polar modes that screen most lie between 18 and 33 meV.", "Electrons, at Γ: the conductivity mass is 0.14, and α uses ⟨√m⟩² = 0.14. Summed over the polar modes, α is 0.42, and with a mean phonon of 23 meV the length √(ħ/2mω) is 34.9 Å. The polaron is bound by 9.8 meV, and its mass is 0.15.", "Holes, at Γ: the conductivity mass is 0.66, and α uses ⟨√m⟩² = 0.67, over 3 bands. Summed over the polar modes, α is 0.94, and with a mean phonon of 23 meV the length √(ħ/2mω) is 15.8 Å. The polaron is bound by 21.7 meV, and its mass is 0.78. By direction and band, the masses run from about 0.12 to 2.3 or more, so one mass stands for them only roughly."]}, "run_times": {"this_property": ["r²SCAN+rVV10 finite-difference Γ-point phonons with their ground state (12 atoms, 36 k-points): 8.2 min on 4 vCPUs (Intel Xeon 6975P-C).", "r²SCAN DFPT permittivity and Born charges with their ground state (12 atoms, 36 k-points, 180-point k-mesh for the density and further k-points of its own for the field's response): 9 s on one H100 GPU.", "r²SCAN+rVV10 single point with band energies (12 atoms, 3×3×3 k-mesh, bands at 105 k-points): 21 s on 16 vCPUs (AMD EPYC).", "Together these used 39 vCPU-minutes and 9 s of an H100."]}}